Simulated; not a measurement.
{"material": "amorphous As₆Se₉₄", "nominal_atomic_percent": {"As": 6.0, "Se": 94.0}, "how_its_cells_were_made": "A learned potential (a NEP) cooled 6 melts of about 100 atoms (starting temperature 1200 K) at 0.7 K/ps, under 0.3 GPa, and another, PET-MAD, annealed them. VASP, in r²SCAN+rVV10 without spin, then relaxed each glass's atoms and volume at 0 K. The melts were cooled under a load, which was chosen to bring six trial glasses near their measured densities. So fast a quench leaves more disorder than a real glass has, and the composition may really crystallise or unmix.", "cell": "Number 4 of 6. One cell's values scatter about the glass's.", "atoms_in_the_cell": {"As": 6, "Se": 94}, "structure": {"method": "A learned potential's quench, last relaxed in r²SCAN+rVV10 by our DFT code.", "cubic_cell_side_angstrom": 14.506, "positions_angstrom": {"As": [[3.21, 11.1, 1.38], [3.45, 4.23, 1.6], [1.05, 14.44, 9.15], [10.4, 7.19, 5.36], [8.18, 0.43, 9.01], [11.27, 2.4, 1.78]], "Se": [[1.19, 2.34, 6.42], [1.43, 12.58, 10.64], [0.01, 0.48, 1.1], [7.37, 8.22, 3.72], [6.08, 6.78, 10.36], [7.19, 2.83, 0.38], [13.97, 3.91, 6.87], [12.01, 1.03, 11.75], [13.32, 8.25, 7.8], [3.92, 7.39, 11.03], [3.47, 14.16, 8.88], [10.55, 4.29, 0.37], [3.87, 14.1, 6.56], [9.17, 5.16, 9.09], [10.44, 12.44, 9.76], [7.26, 1.69, 10.83], [3.9, 11.88, 5.85], [13.89, 12.23, 11.87], [4.72, 3.36, 12.68], [6.15, 8.72, 7.18], [9.79, 12.34, 14.44], [11.0, 2.02, 9.88], [13.26, 13.03, 1.63], [3.69, 5.12, 13.86], [0.74, 8.81, 11.18], [8.34, 1.08, 1.66], [10.98, 1.11, 6.27], [8.38, 4.67, 1.16], [3.04, 2.49, 11.29], [11.56, 13.8, 0.08], [3.73, 6.61, 5.24], [13.42, 7.3, 10.61], [1.76, 11.47, 4.8], [2.83, 14.25, 13.17], [11.2, 11.28, 7.9], [14.13, 3.33, 13.98], [9.13, 10.95, 11.05], [11.65, 10.43, 1.74], [10.33, 10.67, 3.73], [13.31, 10.4, 8.61], [10.39, 7.3, 11.69], [9.4, 2.3, 3.31], [7.14, 5.89, 12.26], [4.68, 2.45, 4.7], [8.43, 7.71, 12.97], [13.82, 3.88, 9.23], [3.11, 4.14, 9.6], [3.52, 1.12, 0.38], [0.61, 5.68, 9.94], [4.71, 12.7, 12.86], [7.61, 2.05, 7.24], [0.22, 0.38, 5.6], [6.39, 3.84, 8.08], [0.24, 13.14, 7.31], [6.33, 3.86, 3.91], [5.06, 0.4, 3.53], [9.86, 4.83, 5.46], [6.7, 10.27, 0.45], [13.65, 8.73, 5.38], [0.17, 1.92, 2.96], [3.13, 6.97, 7.46], [9.55, 7.43, 3.11], [6.53, 13.15, 8.94], [8.15, 0.06, 12.29], [0.33, 5.52, 13.54], [12.69, 7.0, 1.6], [13.54, 9.09, 2.17], [7.38, 12.19, 6.96], [1.79, 5.4, 4.44], [4.1, 3.23, 7.69], [2.49, 9.83, 3.32], [2.24, 9.13, 7.92], [14.18, 1.97, 12.02], [8.07, 10.06, 7.66], [12.69, 6.7, 4.83], [0.08, 10.25, 12.9], [6.97, 7.06, 5.73], [5.22, 5.53, 2.61], [1.68, 5.81, 2.16], [10.42, 10.56, 12.95], [5.53, 11.35, 2.16], [11.83, 14.13, 4.67], [3.99, 10.37, 8.83], [6.45, 13.92, 13.8], [9.59, 7.45, 9.49], [5.51, 8.26, 0.56], [10.83, 4.51, 7.57], [9.93, 12.96, 3.81], [3.01, 0.05, 2.49], [3.94, 9.73, 11.16], [12.16, 0.59, 8.32], [3.43, 9.19, 14.41], [12.98, 6.93, 13.7], [13.06, 3.66, 2.8]]}}, "density": {"method": "The volume that VASP's r²SCAN+rVV10 gave after the learned potential's quench.", "known_error": "It was about 4% under the measured density in 32 chalcogenide glasses and films.", "g_per_cm3": 4.28}, "thermal_conductivity": {"method": "Calculated by the harmonic theory of Allen and Feldman, in r²SCAN+rVV10 without spin, by our plane-wave PAW DFT code. That relaxed the cell's atoms again at its volume, to 0.003 eV/Å, and found its force constants by perturbation theory, at 300 eV and Γ. They were interpolated to 4×4×4 wavevectors, with the long-ranged forces of the Born charges. A mode's diffusivity sums its couplings to the others by the heat flux, and we gave that sum's delta function a Gaussian's standard deviation of 0.34 meV, which is four spacings of the lower half of the modes. The modes have Bose–Einstein statistics, and the structure is frozen at every temperature. Anharmonicity, the long free paths of sound waves, any electrons' heat and a film's interfaces are left out.", "known_error": "It usually reads low, and it failed its check on changes. For about 35 chalcogenide glasses and films at room temperature, it gave a median of about 0.75 of the measured value, and 0.6 to 1.15 for eight in ten. Most bulk selenides read about 0.7, as did Ge₂Sb₂Te₅, the best-measured film, while one laboratory's films and two Te-rich glasses mostly read high. It followed the changes among bulk Ge–Ga–Se glasses, but among like tellurides it did worse than assuming none. Other temperatures are unchecked, and many such glasses soften or crystallise below 600 K.", "at_300_k_w_per_m_k": 0.148, "along_x_y_and_z_at_300_k_w_per_m_k": [0.13, 0.141, 0.172], "by_temperature_w_per_m_k": {"100 K": 0.137, "150 K": 0.143, "200 K": 0.146, "250 K": 0.147, "300 K": 0.148, "400 K": 0.148, "500 K": 0.149, "600 K": 0.149}}, "dielectric_response": {"method": "Perturbation theory in r²SCAN+rVV10 by our DFT code, on one shifted k-point, with the ions' part from the harmonic modes at Γ. One soft mode can dominate that part in a cell.", "known_error": "These weren't checked against measurements, and defect levels in a quenched cell's gap can inflate them. In 99 chalcogenide cells the electronic constant was a median 6% above that of a method in VASP, and the static one 9%. In this cell, the program warned that the k-points may be too few for this response.", "electronic_dielectric_constant": 8.07, "static_dielectric_constant": 10.3, "mean_born_charges_e": {"As": 1.48, "Se": -0.09}}, "run_times": ["r²SCAN+rVV10 relaxation, perturbation theory with a field and Allen–Feldman sums in our DFT code (100 atoms): 1,171 s on 16 vCPUs (AMD EPYC)."]}